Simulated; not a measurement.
{"formula": "NiSc7Cl12", "space_group": "R-3", "property": "refractive index and optical absorption", "method": {"name": "r²SCAN by independent particles, moved to HSE06's gap, without excitons, local fields, phonons or spin–orbit coupling", "program": "dft"}, "notes": ["The onsets share the error of HSE06's gap. We have no test on such magnets, and in our tests on 44 magnetic insulators of 3d metals HSE06 missed the measured gap by 0.7 eV on average.", "Coordinates of k are in the reciprocal axes of the conventional cell.", "The remaining notes are on the crystal's structure and ground state.", "r²SCAN can choose the wrong magnetic order, or give one to a crystal that really has none."], "caution": "Some of these results are doubtful; see the notes after them.", "values": {"refractive_index_at_long_wavelengths": 2.61, "electronic_permittivity": 6.81, "refractive_index_at_589_nm": 2.28, "refractive_index_at_589_nm_by_polarisation": {"across c": 2.53, "along c": 1.72}, "birefringence_at_long_wavelengths": 0.218, "birefringence_at_589_nm": 0.814, "abbe_number": null, "onset_of_direct_absorption_at_1_per_μm_eV": 1.08, "onset_above_band_gap_eV": 0.13, "onset_of_direct_absorption_at_10_per_μm_eV": 1.1, "direct_absorption_at_589_nm_per_μm": 24, "efficiency_of_an_ideal_solar_cell_0.5_μm_thick_by_direct_absorption_percent": 27.0}, "structure": {"cell": {"a": 13.258, "c": 9.09}, "sites": [["Ni", "3a", 0, 0, 0], ["Sc", "3b", 0, 0, 0.5], ["Sc", "18f", 0.0439, 0.1662, 0.8481], ["Cl", "18f", 0.0233, 0.5844, 0.6584], ["Cl", "18f", 0.0487, 0.1763, 0.3357]], "relaxed_in": "r²SCAN", "starting_structure": "a calculated one from the Open Quantum Materials Database"}, "ground_state": {"method": "r²SCAN", "program": "dft", "energy_above_hull_meV_per_atom": 0, "magnetic_order": "ferromagnetic", "kind_of_order_is_decided_in_this_method": false}, "notes_on_the_results": {"notes": ["The shift to HSE06's gap, of 0.74 eV, is probably set by d or f levels. It would then be false for the other transitions, and this spectrum far from the real one.", "Every transition is moved up by 0.74 eV, which makes the least direct gap 1.08 eV, as in HSE06. The band gap in HSE06 is 0.96 eV, and without a phonon or the flip of a spin nothing is absorbed between the two.", "The transition across r²SCAN's least direct gap, at a point near k = (0.45, 0.39, 0.11), is weak: its Kane energy 2|p|²/m is 0.05 eV, as a mean over polarisations (0.03 across c and 0.09 along c). The first transition at that point whose mean Kane energy is 1 eV or more lies 2.60 eV higher. But absorption is strong just above that gap, so the transition across the least direct gap doesn't describe the edge.", "Up to 8 eV, the mean ε₂, smoothed, has peaks of 6.8 at 1.7 eV, 6.8 at 3.8 eV, 3.6 at 5.6 eV and 3.0 at 6.8 eV.", "Light of 589 nm lies above the direct gap, so the index there is the real part of a complex one, which we haven't tested and which can change fast with the wavelength. The mean index doesn't rise from 656 nm to 486, where it is 2.39 and 1.69, so it has no Abbe number.", "Sunlight (AM1.5G) offers 50.6 mA/cm² above the band gap of 0.96 eV, of which a film 500 nm thick on a mirror, with no reflection at its front, absorbs 44.2 by direct transitions. With only the radiative loss of a perfect absorber with that gap, a film's efficiency would be 27.0%. That is as uncertain as the absorption near the edge.", "The shift exceeds the gap that it corrects, so the strength of the absorption near the edge is uncertain. Where that absorption is strong, the index is uncertain too, even at long wavelengths. In a magnet one shift for all transitions is crude, and those within an ion's own shell, which colour many such crystals, are missing.", "If this gap lies between the filled and the empty d levels of Ni, HSE06 may overstate it, since in pyrite it sets such levels over 1 eV farther apart than GW does (Zhang and Jiang, 2021, Front. Chem. 9, 747972). The onsets would then be too high, and the index too low.", "The remaining notes are on the crystal's structure and ground state.", "The magnetic order is undecided, since the lowest states are too close to rank with confidence. The spins lie 8.2 Å or more apart and hardly couple, so they would be paramagnetic at all but the lowest temperatures.", "Without a U, the gap in r²SCAN of a compound with moments on an open d shell can be several times too narrow."], "on_the_method": {"known_error": "In our test on pyrite, in which so large a shift was set by d levels, this method put the edge of absorption over 1 eV too high."}}, "run_times": {"this_property": ["HSE06 single point with band energies (20 atoms, 3×3×3 k-mesh, bands at 4 k-points, spin-polarised): 89 s on 16 vCPUs (AMD EPYC).", "PBEsol+U single point (20 atoms, 2×2×2 k-mesh, spin-polarised): 15 s on 4 vCPUs (AMD EPYC).", "HSE06 single point (20 atoms, 3×3×3 k-mesh, spin-polarised): 3.2 min on 16 vCPUs (AMD EPYC).", "r²SCAN single point with independent-particle optics, 2 runs (20 atoms, 128 k-points, spin-polarised): 69 s (1 k-point for the optics, 65 empty bands) and 37 min (126 empty bands) on 16 vCPUs (AMD EPYC).", "Together these used 11 vCPU-hours."]}}